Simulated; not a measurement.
{"formula": "Ba2OsO5", "space_group": "Pnma", "property": "orbital make-up of the electronic states", "method": {"name": "r²SCAN, with Löwdin's projections of the states", "program": "our DFT code", "known_error": "In our tests on 61 crystals, our DFT code and VASP agreed within 0.05 eV on a centre and 1 point on a share nine times in ten, but another choice of orbitals often changes a share by 10 to 60% of itself, and typically moves a centre by 0.1 eV, or by 0.3 for an early metal's d and 0.7 for a metal's p."}, "notes": ["Our DFT code projects the states on free atoms' orbitals, made orthogonal by Löwdin's method, and our own script averages over energy, so counts and shares are approximate.", "A shell's centre is the mean energy of the middle 80% of its filled states, over all its element's atoms, and its marks are the means around their 10% and 90% points. Its count includes its share of the bonds, so a formally empty shell has one too.", "What a shell has below the lowest energy that is counted, as in the 2s bands of N, O and F, is left out, so its count can be short.", "Energies are from the valence-band top, and states are counted down to −12 eV, or −17 for Ba 5p. A shell may have gaps between its marks, so its centre is a mean and needn't be a level. Weight in a distant band can pull a mark far out, and the centre too.", "The shares of the highest filled and the lowest empty state are means over any states that are degenerate with them. Those within 0.3 eV can differ, since a flatter band nearby can outweigh that state.", "The rest of the states lies in shells that aren't named, such as most elements' outer s, or in no orbital, as between the atoms. Most metals' empty p shells aren't projected on, so their neighbours' counts and shares take in part of that weight.", "The empty d shell of Ba is projected on for the shares, and not for the counts.", "The d shell of Ba is wide enough to take in part of the neighbours' states, so its weight in the filled states can be too high.", "These states are calculated without spin–orbit coupling, which would split Ba 5p and Os 5d, and could mix or swap the make-up of the band edges.", "The remaining notes are on the crystal's structure and ground state.", "The magnetic orders were compared without spin–orbit coupling, which is strong on Os, and can change which is lowest.", "r²SCAN can choose the wrong magnetic order, or give one to a crystal that really has none."], "caution": "The crystal's structure or ground state is in some doubt; see the notes after the results.", "structure": {"cell": {"a": 7.374, "b": 5.618, "c": 11.616}, "sites": [["Ba", "4c", 0.0102, 0.25, 0.2169], ["Ba", "4c", 0.3418, 0.25, 0.9189], ["Os", "4c", 0.3353, 0.25, 0.5633], ["O", "4a", 0, 0, 0], ["O", "4c", 0.2083, 0.25, 0.4128], ["O", "4c", 0.4798, 0.25, 0.6977], ["O", "8d", 0.1867, 0.0092, 0.6169]], "relaxed_in": "r²SCAN", "starting_structure": "a calculated one from the Alexandria database"}, "values": {"filled_shells": {"Ba 5p": {"electrons_per_atom": 5.9, "centre_eV": -12.01, "lower_mark_eV": -12.4, "upper_mark_eV": -10.8}, "Os 5d": {"electrons_per_atom": 5.0, "centre_eV": -5.3, "lower_mark_eV": -7.3, "upper_mark_eV": -0.2}, "O 2p": {"electrons_per_atom": 5.0, "centre_eV": -3.52, "lower_mark_eV": -6.4, "upper_mark_eV": -1.7}}, "shares_within_0.3_eV_of_the_valence_band_top_percent": {"O 2p": 47, "Os 5d": 44, "Ba 5d": 5, "the rest": 3}, "shares_within_0.3_eV_of_the_conduction_band_bottom_percent": {"Os 5d": 48, "O 2p": 44, "Ba 5d": 5, "the rest": 3}, "shares_of_the_highest_filled_state_percent": {"O 2p": 50, "Os 5d": 43, "Ba 5d": 4, "the rest": 3}, "shares_of_the_lowest_empty_state_percent": {"Os 5d": 50, "O 2p": 36, "Ba 5d": 10, "the rest": 4}}, "ground_state": {"method": "r²SCAN", "program": "our DFT code", "energy_above_hull_meV_per_atom": 0, "magnetic_order": "antiferromagnetic"}, "notes_on_the_results": {"notes": ["The highest energy at which Ba 5p holds most of the states is −11.61 eV, and the next band begins 3.50 eV above that.", "The remaining notes are on the crystal's structure and ground state.", "In its magnetic order, a distortion strains the crystal by up to 0.2% and shifts atoms by up to 0.05 Å, which is averaged out in the structure that is given.", "Without a U, the gap in r²SCAN of a compound with moments on an open d shell can be several times too narrow."]}, "run_times": {"this_property": ["Our DFT code, r²SCAN single point with density of states, 2 runs (64 atoms, 48 k-points, 245-point k-mesh for the density of states, spin-polarised): 20 to 22 min each on 16 vCPUs (Intel Xeon).", "Of these, the runs added for the analysis of the shells (methods run: r²SCAN) used 5.4 vCPU-hours.", "Of these, the runs added for the analysis of the band edges (methods run: r²SCAN) used 5.9 vCPU-hours.", "A calculation may also rest on runs that weren't added for it."]}}